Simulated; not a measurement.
{"series": "Core levels after adsorption of HCHO on the metals, nitrides and oxides that meet in selective deposition", "what_changes": "the surface", "about": "These values are gathered from the members' own records, and the series may have further members that aren't given here. A pair of members is compared in the methods that have both. The methods disagree on it if two put it in opposite orders, each by more than any stated margin, and it's otherwise too close to tell if one is within that margin. Signs are counted likewise. A percentage is null where the mean size is within the margin. Agreement between methods doesn't show that they're right.", "quantities": [{"quantity": "O 1s binding energy from the Fermi level, in eV", "methods_and_checks": ["Plane-wave PAW DFT in VASP 6.6.1, as the difference of total energies with and without a core hole, corrected on a surface for the hole's periodic images. Each functional takes the same structure, which r²SCAN+rVV10 in our DFT code relaxed, mostly from a learned potential's proposal. Each element's binding energies are tied to one measured line, so the functionals' agreement on their size shows little, and it's their changes between members that test them. The runs have a frozen core, and on our test molecules r²SCAN's 2p shifts of Al, Si, P and S were on average 6 to 7% larger than all-electron PySCF's, by up to 0.6 eV, and some metals' were off by as large a share or more. A small shift whose initial- and final-state parts nearly cancel can be off by a larger one. A member with unlike atoms of an element gives the sort that its note names. Unless the quantity names an element, that atom can be of another element from one member to the next, as the one that binds comes first. Outside metals each face has its own zero, its vacuum level, so a change of binding energy between faces includes that of their potentials, and spectra wouldn't show it as it stands. Members can differ in their site and coverage, and their own records have the known errors."], "members": [{"member": "bare Cu(111)", "note": "1s of O in HCHO, bonded to C, and to 2 Cu of the surface", "r²SCAN": 530.35, "RPBE": 530.42, "PBEsol": 530.59}, {"member": "bare Ru(0001)", "note": "1s of O in HCHO, bonded to C, and to 2 Ru of the surface", "r²SCAN": 530.55, "RPBE": 530.66, "PBEsol": 530.84}, {"member": "Ru(0001), with a quarter layer of O in hcp hollows (2×2)", "note": "1s of O in HCHO, bonded to C, and to 2 Ru of the surface", "r²SCAN": 530.5, "RPBE": 530.62, "PBEsol": 530.82}, {"member": "bare Mo(110)", "note": "1s of O in HCHO, bonded to C, and to 2 Mo of the surface", "r²SCAN": 531.21, "RPBE": 531.26, "PBEsol": 531.43}, {"member": "bare TiN(100)", "note": "1s of O in HCHO, bonded to C, and to Ti of the surface; its sort is unchecked against measurements", "r²SCAN": 530.54, "RPBE": 530.51, "PBEsol": 530.64}], "agreement": {"margin": 0.1, "all methods": {"on_each_member's_sign": {"agree": 5, "disagree": 0}, "on_each_pair's_order": {"agree": 6, "disagree": 0, "too_close_to_tell": 4}}, "RPBE against r²SCAN": {"on_each_member's_sign": {"agree": 5, "disagree": 0}, "on_each_pair's_order": {"agree": 6, "disagree": 0, "too_close_to_tell": 4}, "mean_difference": 0.064, "mean_absolute_difference_as_percent_of_the_mean_size": 0.0, "mean_absolute_difference_in_changes_between_members_as_percent_of_their_mean_size": 20.3}, "PBEsol against r²SCAN": {"on_each_member's_sign": {"agree": 5, "disagree": 0}, "on_each_pair's_order": {"agree": 6, "disagree": 0, "too_close_to_tell": 4}, "mean_difference": 0.234, "mean_absolute_difference_as_percent_of_the_mean_size": 0.0, "mean_absolute_difference_in_changes_between_members_as_percent_of_their_mean_size": 28.8}}}, {"quantity": "shift from free HCHO's O bonded to C, in eV", "methods_and_checks": ["Plane-wave PAW DFT in VASP 6.6.1, as the difference of total energies with and without a core hole, corrected on a surface for the hole's periodic images. Each functional takes the same structure, which r²SCAN+rVV10 in our DFT code relaxed, mostly from a learned potential's proposal. Each element's binding energies are tied to one measured line, so the functionals' agreement on their size shows little, and it's their changes between members that test them. The runs have a frozen core, and on our test molecules r²SCAN's 2p shifts of Al, Si, P and S were on average 6 to 7% larger than all-electron PySCF's, by up to 0.6 eV, and some metals' were off by as large a share or more. A small shift whose initial- and final-state parts nearly cancel can be off by a larger one. A member with unlike atoms of an element gives the sort that its note names. Unless the quantity names an element, that atom can be of another element from one member to the next, as the one that binds comes first. Outside metals each face has its own zero, its vacuum level, so a change of binding energy between faces includes that of their potentials, and spectra wouldn't show it as it stands. Members can differ in their site and coverage, and their own records have the known errors."], "members": [{"member": "bare Cu(111)", "note": "1s of O in HCHO, bonded to C, and to 2 Cu of the surface; counted from free HCHO's O bonded to C", "r²SCAN": -4.24, "RPBE": -4.43, "PBEsol": -4.1}, {"member": "bare Ru(0001)", "note": "1s of O in HCHO, bonded to C, and to 2 Ru of the surface; counted from free HCHO's O bonded to C", "r²SCAN": -3.85, "RPBE": -3.94, "PBEsol": -3.59}, {"member": "Ru(0001), with a quarter layer of O in hcp hollows (2×2)", "note": "1s of O in HCHO, bonded to C, and to 2 Ru of the surface; counted from free HCHO's O bonded to C", "r²SCAN": -3.73, "RPBE": -3.82, "PBEsol": -3.49}, {"member": "bare Mo(110)", "note": "1s of O in HCHO, bonded to C, and to 2 Mo of the surface; counted from free HCHO's O bonded to C", "r²SCAN": -3.61, "RPBE": -3.76, "PBEsol": -3.44}, {"member": "bare TiN(100)", "note": "1s of O in HCHO, bonded to C, and to Ti of the surface; counted from free HCHO's O bonded to C; its sort is unchecked against measurements", "r²SCAN": -6.19, "RPBE": -6.32, "PBEsol": -6.06}, {"member": "hydroxylated monoclinic HfO₂(-111), with 2.3 terminal OH and 2.3 bridging OH per nm²", "note": "1s of O in HCHO, bonded to C, and to Hf of the surface; counted from free HCHO's O bonded to C; its sort is unchecked against measurements", "r²SCAN": -3.63, "HSE06": -3.65, "PBEsol": -3.7}, {"member": "amorphous SiO₂ with 4.1 OH per nm²", "note": "1s of O in HCHO (which has no bond to the surface), bonded to C; counted from free HCHO's O bonded to C; its own record has a doubt; its sort is unchecked against measurements. Its energy was slow to settle, probably as electrons drifted into a level that the hole pulls down, so every functional's value may include some or all of that transfer.", "HSE06": 0.26, "PBEsol": 0.07}]}, {"quantity": "C 1s binding energy from the Fermi level, in eV", "methods_and_checks": ["Plane-wave PAW DFT in VASP 6.6.1, as the difference of total energies with and without a core hole, corrected on a surface for the hole's periodic images. Each functional takes the same structure, which r²SCAN+rVV10 in our DFT code relaxed, mostly from a learned potential's proposal. Each element's binding energies are tied to one measured line, so the functionals' agreement on their size shows little, and it's their changes between members that test them. The runs have a frozen core, and on our test molecules r²SCAN's 2p shifts of Al, Si, P and S were on average 6 to 7% larger than all-electron PySCF's, by up to 0.6 eV, and some metals' were off by as large a share or more. A small shift whose initial- and final-state parts nearly cancel can be off by a larger one. A member with unlike atoms of an element gives the sort that its note names. Unless the quantity names an element, that atom can be of another element from one member to the next, as the one that binds comes first. Outside metals each face has its own zero, its vacuum level, so a change of binding energy between faces includes that of their potentials, and spectra wouldn't show it as it stands. Members can differ in their site and coverage, and their own records have the known errors."], "members": [{"member": "bare Cu(111)", "note": "1s of C in HCHO, bonded to 2 H and O, and to Cu of the surface", "r²SCAN": 284.23, "RPBE": 284.28, "PBEsol": 284.37}, {"member": "bare Ru(0001)", "note": "1s of C in HCHO, bonded to 2 H and O, and to Ru of the surface", "r²SCAN": 284.17, "RPBE": 284.24, "PBEsol": 284.29}, {"member": "Ru(0001), with a quarter layer of O in hcp hollows (2×2)", "note": "1s of C in HCHO, bonded to 2 H and O, and to Ru of the surface", "r²SCAN": 283.98, "RPBE": 284.08, "PBEsol": 284.16}, {"member": "bare Mo(110)", "note": "1s of C in HCHO, bonded to 2 H and O, and to 2 Mo of the surface", "r²SCAN": 285.25, "RPBE": 285.28, "PBEsol": 285.37}, {"member": "bare TiN(100)", "note": "1s of C in HCHO, bonded to 2 H and O, and to Ti of the surface; its sort is unchecked against measurements", "r²SCAN": 284.38, "RPBE": 284.36, "PBEsol": 284.41}], "agreement": {"margin": 0.1, "all methods": {"on_each_member's_sign": {"agree": 5, "disagree": 0}, "on_each_pair's_order": {"agree": 8, "disagree": 0, "too_close_to_tell": 2}}, "RPBE against r²SCAN": {"on_each_member's_sign": {"agree": 5, "disagree": 0}, "on_each_pair's_order": {"agree": 8, "disagree": 0, "too_close_to_tell": 2}, "mean_difference": 0.046, "mean_absolute_difference_as_percent_of_the_mean_size": 0.0, "mean_absolute_difference_in_changes_between_members_as_percent_of_their_mean_size": 10.2}, "PBEsol against r²SCAN": {"on_each_member's_sign": {"agree": 5, "disagree": 0}, "on_each_pair's_order": {"agree": 8, "disagree": 0, "too_close_to_tell": 2}, "mean_difference": 0.118, "mean_absolute_difference_as_percent_of_the_mean_size": 0.0, "mean_absolute_difference_in_changes_between_members_as_percent_of_their_mean_size": 11.6}}}, {"quantity": "shift from free HCHO's C bonded to 2 H and O, in eV", "methods_and_checks": ["Plane-wave PAW DFT in VASP 6.6.1, as the difference of total energies with and without a core hole, corrected on a surface for the hole's periodic images. Each functional takes the same structure, which r²SCAN+rVV10 in our DFT code relaxed, mostly from a learned potential's proposal. Each element's binding energies are tied to one measured line, so the functionals' agreement on their size shows little, and it's their changes between members that test them. The runs have a frozen core, and on our test molecules r²SCAN's 2p shifts of Al, Si, P and S were on average 6 to 7% larger than all-electron PySCF's, by up to 0.6 eV, and some metals' were off by as large a share or more. A small shift whose initial- and final-state parts nearly cancel can be off by a larger one. A member with unlike atoms of an element gives the sort that its note names. Unless the quantity names an element, that atom can be of another element from one member to the next, as the one that binds comes first. Outside metals each face has its own zero, its vacuum level, so a change of binding energy between faces includes that of their potentials, and spectra wouldn't show it as it stands. Members can differ in their site and coverage, and their own records have the known errors."], "members": [{"member": "bare Cu(111)", "note": "1s of C in HCHO, bonded to 2 H and O, and to Cu of the surface; counted from free HCHO's C bonded to 2 H and O", "r²SCAN": -5.55, "RPBE": -5.58, "PBEsol": -5.29}, {"member": "bare Ru(0001)", "note": "1s of C in HCHO, bonded to 2 H and O, and to Ru of the surface; counted from free HCHO's C bonded to 2 H and O", "r²SCAN": -5.42, "RPBE": -5.37, "PBEsol": -5.12}, {"member": "Ru(0001), with a quarter layer of O in hcp hollows (2×2)", "note": "1s of C in HCHO, bonded to 2 H and O, and to Ru of the surface; counted from free HCHO's C bonded to 2 H and O", "r²SCAN": -5.45, "RPBE": -5.37, "PBEsol": -5.13}, {"member": "bare Mo(110)", "note": "1s of C in HCHO, bonded to 2 H and O, and to 2 Mo of the surface; counted from free HCHO's C bonded to 2 H and O", "r²SCAN": -4.76, "RPBE": -4.74, "PBEsol": -4.47}, {"member": "bare TiN(100)", "note": "1s of C in HCHO, bonded to 2 H and O, and to Ti of the surface; counted from free HCHO's C bonded to 2 H and O; its sort is unchecked against measurements", "r²SCAN": -7.55, "RPBE": -7.49, "PBEsol": -7.28}, {"member": "hydroxylated monoclinic HfO₂(-111), with 2.3 terminal OH and 2.3 bridging OH per nm²", "note": "1s of C in HCHO, bonded to 2 H and O, and to O of the surface; counted from free HCHO's C bonded to 2 H and O; its sort is unchecked against measurements", "r²SCAN": -2.2, "HSE06": -2.17, "PBEsol": -2.25}], "agreement": {"margin": 0.1, "all methods": {"on_each_member's_sign": {"agree": 6, "disagree": 0}, "on_each_pair's_order": {"agree": 13, "disagree": 0, "too_close_to_tell": 2}}, "PBEsol against r²SCAN": {"on_each_member's_sign": {"agree": 6, "disagree": 0}, "on_each_pair's_order": {"agree": 13, "disagree": 0, "too_close_to_tell": 2}, "mean_difference": 0.232, "mean_absolute_difference_as_percent_of_the_mean_size": 4.8, "mean_absolute_difference_in_changes_between_members_as_percent_of_their_mean_size": 6.8}, "RPBE against r²SCAN": {"on_each_member's_sign": {"agree": 5, "disagree": 0}, "on_each_pair's_order": {"agree": 8, "disagree": 0, "too_close_to_tell": 2}, "mean_difference": 0.036, "mean_absolute_difference_as_percent_of_the_mean_size": 0.8, "mean_absolute_difference_in_changes_between_members_as_percent_of_their_mean_size": 4.6}}}, {"quantity": "shift from the substrate's own line, of a surface atom that the species has changed, in eV", "methods_and_checks": ["Plane-wave PAW DFT in VASP 6.6.1, as the difference of total energies with and without a core hole, corrected on a surface for the hole's periodic images. Each functional takes the same structure, which r²SCAN+rVV10 in our DFT code relaxed, mostly from a learned potential's proposal. Each element's binding energies are tied to one measured line, so the functionals' agreement on their size shows little, and it's their changes between members that test them. The runs have a frozen core, and on our test molecules r²SCAN's 2p shifts of Al, Si, P and S were on average 6 to 7% larger than all-electron PySCF's, by up to 0.6 eV, and some metals' were off by as large a share or more. A small shift whose initial- and final-state parts nearly cancel can be off by a larger one. A member with unlike atoms of an element gives the sort that its note names. Unless the quantity names an element, that atom can be of another element from one member to the next, as the one that binds comes first. Outside metals each face has its own zero, its vacuum level, so a change of binding energy between faces includes that of their potentials, and spectra wouldn't show it as it stands. Members can differ in their site and coverage, and their own records have the known errors."], "members": [{"member": "bare Cu(111)", "note": "2p3/2 of surface Cu bonded to 9 Cu, and to C of the species", "RPBE": 0.14}, {"member": "bare Ru(0001)", "note": "3d5/2 of surface Ru bonded to 9 Ru, and to O of the species", "r²SCAN": -0.2, "RPBE": -0.19, "PBEsol": -0.17}, {"member": "Ru(0001), with a quarter layer of O in hcp hollows (2×2)", "note": "3d5/2 of surface Ru bonded to O and 9 Ru, and to O of the species", "r²SCAN": 0.29, "RPBE": 0.27, "PBEsol": 0.28}, {"member": "bare Mo(110)", "note": "3d5/2 of surface Mo bonded to 10 Mo, and to O of the species", "r²SCAN": -0.03, "RPBE": -0.06, "PBEsol": -0.05}, {"member": "bare TiN(100)", "note": "2p3/2 of surface Ti bonded to 5 N, and to O of the species; its sort is unchecked against measurements", "r²SCAN": 0.76, "RPBE": 0.65, "PBEsol": 0.61}, {"member": "hydroxylated monoclinic HfO₂(-111), with 2.3 terminal OH and 2.3 bridging OH per nm²", "note": "4f7/2 of surface Hf bonded to 5 O, and to O of the species; its sort is unchecked against measurements", "r²SCAN": -0.11, "HSE06": -0.09, "PBEsol": -0.11}]}, {"quantity": "O 1s binding energy from the clean face's vacuum level, in eV", "methods_and_checks": ["Plane-wave PAW DFT in VASP 6.6.1, as the difference of total energies with and without a core hole, corrected on a surface for the hole's periodic images. Each functional takes the same structure, which r²SCAN+rVV10 in our DFT code relaxed, mostly from a learned potential's proposal. Each element's binding energies are tied to one measured line, so the functionals' agreement on their size shows little, and it's their changes between members that test them. The runs have a frozen core, and on our test molecules r²SCAN's 2p shifts of Al, Si, P and S were on average 6 to 7% larger than all-electron PySCF's, by up to 0.6 eV, and some metals' were off by as large a share or more. A small shift whose initial- and final-state parts nearly cancel can be off by a larger one. A member with unlike atoms of an element gives the sort that its note names. Unless the quantity names an element, that atom can be of another element from one member to the next, as the one that binds comes first. Outside metals each face has its own zero, its vacuum level, so a change of binding energy between faces includes that of their potentials, and spectra wouldn't show it as it stands. Members can differ in their site and coverage, and their own records have the known errors."], "members": [{"member": "hydroxylated monoclinic HfO₂(-111), with 2.3 terminal OH and 2.3 bridging OH per nm²", "note": "1s of O in HCHO, bonded to C, and to Hf of the surface; its sort is unchecked against measurements", "r²SCAN": 535.82, "HSE06": 535.78, "PBEsol": 535.91}, {"member": "amorphous SiO₂ with 4.1 OH per nm²", "note": "1s of O in HCHO (which has no bond to the surface), bonded to C; its own record has a doubt; its sort is unchecked against measurements. Its energy was slow to settle, probably as electrons drifted into a level that the hole pulls down, so every functional's value may include some or all of that transfer.", "HSE06": 539.69, "PBEsol": 539.67}]}]}